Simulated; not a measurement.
{"formula": "Zr4Au3In", "space_group": "P4/mmm", "property": "magnetic ground state among collinear orders", "method": {"name": "r²SCAN", "program": "dft", "known_error": "On metals with no moment on V to Ni or in an f shell in our tests, it told rightly whether a magnet has a net moment or is an antiferromagnet in 4 of 7, gave moments to 7 of 18 that have no magnetic order, and made weak magnets' moments several times too large. Its competing phases and elements may have used any of our builds. Put on one zero, their energies agreed within 0.13 meV per atom in nine of ten, but about one magnetic run in fifty ended in another state."}, "notes": ["The moments are spins alone, and a site's is that within a sphere whose radius is about 0.4 of its atom's shortest bond.", "The values with spin–orbit coupling rest on a further run, with no atom moved and the spins started along c. All the others leave it out."], "caution": "Some of these results are doubtful; see the notes after them.", "structure": {"cell": {"a": 4.411, "c": 8.311}, "sites": [["Zr", "4i", 0, 0.5, 0.2426], ["Au", "1a", 0, 0, 0], ["Au", "1b", 0, 0, 0.5], ["Au", "1c", 0.5, 0.5, 0], ["In", "1d", 0.5, 0.5, 0.5]], "relaxed_in": "r²SCAN", "starting_structure": "a calculated one from the Alexandria database"}, "values": {"magnetic_order": "antiferromagnetic", "kind_of_order_is_decided_in_this_method": true, "net_moment_μB_per_formula_unit": 0.0, "site_moments_μB": {"Zr": [0.43, -0.43]}, "with_spin_orbit": {"sizes_of_spin_moments_μB": {"Zr": 0.38}}, "without_it_on_the_same_k_points": {"sizes_of_spin_moments_μB": {"Zr": 0.38}}, "list_of_orders": [{"order": "the ground state's order (spins opposed in all of the Zr–Zr pairs at 4.01 Å and all at 4.26 Å)", "energy_meV_per_magnetic_atom": -8.1}, {"order": "spins opposed in all of the Zr–Zr pairs at 4.01 Å and none at 4.26 Å", "energy_meV_per_magnetic_atom": -5.5}, {"order": "spins opposed in none of the Zr–Zr pairs at 4.01 Å and all at 4.26 Å", "energy_meV_per_magnetic_atom": -1.1}, {"order": "parallel spins", "energy_meV_per_magnetic_atom": 0}]}, "ground_state": {"method": "r²SCAN", "program": "dft", "energy_above_hull_meV_per_atom": 59}, "notes_on_the_results": {"notes": ["By their coarse meshes of k-points, the list's energies can be several meV off.", "Spins are parallel out to 3.12 Å, and opposed in all of the Zr–Zr pairs at 4.03 Å and in all at 4.28 Å. The spins form alternating (001) layers, 4.0 to 4.3 Å apart. DFT often gives a metal weak moments that the real one lacks, so this one's may not be real.", "This is the lowest state found from 14 collinear starts. The list's distances and energies, per Zr, are from rougher runs with fewer k-points, on the structure relaxed from parallel spins. With the two compared states relaxed and with the full k-points, this state lies 4.7 meV per Zr below parallel spins. The list leaves out the state without moments, which lies at +8.1."]}}